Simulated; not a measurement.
{"formula": "Ba3CaIr2O9", "space_group": "P-3m1", "property": "surface energy and work function", "of": {"face": "(0 0 0 1)", "termination": "half a plane of Ca, with Ba at 1.18 Å beneath it as cut"}, "method": {"name": "r²SCAN on a slab", "program": "dft", "known_error": "In our r²SCAN tests on four faces of Fe and Ni, work functions were 0.25 to 1.0 eV too low, and Fe's mean surface energy matched measurement; other magnets' are untested."}, "notes": ["The slab was started in the crystal's magnetic order, and no other was tried at the face.", "The surface stress is rough: in our test on one face of a metal, it went from 0.8 to 1.9 N/m with the mesh and the thickness.", "The moments are sizes, for each element's outermost atoms, however deep those lie. Each is within a sphere whose radius is about 0.4 of its atom's shortest bond, so a change in that bond at the face changes the value by that alone.", "The cut leaves half of one plane on each side, and a face that ends in a whole plane can have very different values.", "The cut breaks 20.4 Ba–O (2.96 Å) and 10.2 Ca–O (2.24 Å) bonds per nm², for the two new faces together.", "The slab is bare and stoichiometric. A learned potential (PET-OMat) chose its cut and starting positions, from which r²SCAN relaxed it. A reconstruction may have been missed, and no other thickness was tried.", "The values leave out spin–orbit coupling.", "The remaining notes are on the crystal's structure and ground state.", "Without a U, r²SCAN can turn an insulating oxide or halide with moments into a metal.", "The magnetic orders were compared without spin–orbit coupling, which is strong on Ir, and can change which is lowest.", "r²SCAN can give a metal moments that are too large, or that the real one lacks, and can choose the wrong order."], "caution": "Some of these results are doubtful; see the notes after them.", "values": {"surface_energy_J_per_m2": 1.21, "work_function_eV": 1.89, "tensile_surface_stress_averaged_over_directions_N_per_m": 0.5, "outer_atoms_move_out_from_slab_middle_A": {"Ca": -0.19}, "moment_within_spheres_of_topmost_atoms_μB": {"Ir": 0.77}, "their_moment_within_spheres_in_the_crystal_μB": {"Ir": 0.8}}, "structure": {"cell": {"a": 5.826, "c": 7.165}, "sites": [["Ba", "1a", 0, 0, 0], ["Ba", "2d", "1/3", "2/3", 0.3349], ["Ca", "1b", 0, 0, 0.5], ["Ir", "2d", "1/3", "2/3", 0.8416], ["O", "3e", 0.5, 0, 0], ["O", "6i", 0.1787, 0.8213, 0.6861]], "relaxed_in": "r²SCAN", "starting_structure": "a calculated one from the Materials Project", "slab": {"atoms": 60, "thickness_A": 14.3, "surface_cell": {"a": 5.83, "b": 10.09, "gamma": 90.0}}}, "ground_state": {"method": "r²SCAN", "program": "dft", "energy_above_hull_meV_per_atom": 2, "magnetic_order": "antiferromagnetic", "kind_of_order_is_decided_in_this_method": false}, "notes_on_the_results": {"notes": ["Those differ slightly, which adds to the error of any difference between the runs, and can by itself fail a check.", "Another cut of this face gives 1.29 J/m², as the mean of its two sides.", "The remaining notes are on the crystal's structure and ground state.", "The magnetic order is undecided, since the lowest states are too close to rank with confidence.", "The Ir ions lie on a symmetry axis and, by a rough count from the net moment, may have their d level partly filled, and no run started from a Jahn–Teller distortion that alternates from ion to ion. So r²SCAN could have missed a gap that needs such a distortion, or an order of the orbitals or charges.", "Spin–orbit coupling takes the ground state's density of states at the Fermi level from 0.16 to 0.21 per eV per atom.", "By the formula's charges, its Ir has four 5d electrons, and in an octahedron spin–orbit coupling usually leaves such an ion with no moment (J = 0). So the real crystal may well have no moments on Ir, and no order of them. In our tests K₂OsBr₆ and Ba₂YIrO₆ kept their moments even with the coupling, though both are really non-magnetic (Warzanowski et al., doi:10.1103/PhysRevB.108.125120, 2023; and Hammerath et al., arXiv:1707.06027, 2017)."]}, "run_times": {"this_property": ["The learned potential PET-OMat, first guess at the structure, which DFT may not use (30 atoms): 12 s on 4 vCPUs (AMD EPYC).", "The learned potential PET-OMat, screening and relaxations of candidate slabs, 4 runs: from 87 s (at most 96 atoms, 1 face) to 7.6 min (at most 164 atoms, 6 faces) on 16 vCPUs, summing to 16 min.", "r²SCAN relaxation in a fixed cell (120 atoms, 14 k-points, spin-polarised, cell with vacuum, 9 steps): 9.3 min on 32 vCPUs (Intel Xeon).", "r²SCAN relaxation in a fixed cell, 5 runs (spin-polarised, cell with vacuum): from 3.7 min (60 atoms, 28 k-points, 6 steps) to 16 min (90 atoms, 21 k-points, 9 steps) on 16 vCPUs, summing to 45 min.", "r²SCAN single point, 10 runs (spin-polarised): from 21 s (30 atoms, 500 k-points) to 15 min (90 atoms, 40 k-points, cell with vacuum) on 16 vCPUs, summing to 58 min.", "r²SCAN relaxation in a fixed cell (30 atoms, 49 k-points, spin-polarised, cell with vacuum, 6 steps): 7.7 min on 16 vCPUs (Intel Xeon).", "r²SCAN single point (30 atoms, 100 k-points, spin-polarised, cell with vacuum): 6.9 min on 16 vCPUs (AMD EPYC).", "Together these used 41 vCPU-hours.", "These runs were for 7 cuts of its faces together."]}}